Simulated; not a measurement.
{"formula": "BaSr3Au4", "space_group": "Im-3m", "property": "orbital make-up of the electronic states", "method": {"name": "r²SCAN, with Löwdin's projections of the states", "program": "our DFT code", "known_error": "In our tests on 61 crystals, our DFT code and VASP agreed within 0.05 eV on a centre and 1 point on a share nine times in ten, but another choice of orbitals often changes a share by 10 to 60% of itself, and typically moves a centre by 0.1 eV, or by 0.3 for an early metal's d and 0.7 for a metal's p."}, "notes": ["Our DFT code projects the states on free atoms' orbitals, made orthogonal by Löwdin's method, and our own script averages over energy, so counts and shares are approximate.", "A shell's centre is the mean energy of the middle 80% of its filled states, over all its element's atoms, and its marks are the means around their 10% and 90% points. Its count includes its share of the bonds, so a formally empty shell has one too.", "Energies are from the Fermi level, and states are counted down to −12 eV, or −17 for Ba 5p. A shell may have gaps between its marks, so its centre is a mean and needn't be a level. Weight in a distant band can pull a mark far out, and the centre too.", "Densities of states are of both spins, and are converged to about 5%, except beside narrow peaks and in dips. Those at the Fermi level are averaged over about 0.1 eV, so beside a steep edge they take in its tail.", "The rest of the states lies in shells that aren't named, such as most elements' outer s, or in no orbital, as between the atoms. Most metals' empty p shells aren't projected on, so their neighbours' counts and shares take in part of that weight.", "The empty d shells of Ba and Sr are projected on for the shares, and not for the counts.", "The d shells of Ba and Sr are wide enough to take in part of the neighbours' states, so their weight at the Fermi level can be too high.", "These states are calculated without spin–orbit coupling, which would split Au 5d and Ba 5p."], "structure": {"cell": {"a": 7.707}, "sites": [["Ba", "2a", 0, 0, 0], ["Sr", "6b", 0, 0.5, 0.5], ["Au", "8c", 0.25, 0.25, 0.25]], "relaxed_in": "r²SCAN", "starting_structure": "a calculated one from the Alexandria database"}, "values": {"filled_shells": {"Ba 5p": {"electrons_per_atom": 6.0, "centre_eV": -14.12, "lower_mark_eV": -14.2, "upper_mark_eV": -13.8}, "Au 5d": {"electrons_per_atom": 9.9, "centre_eV": -4.61, "lower_mark_eV": -5.0, "upper_mark_eV": -4.1}}, "states_at_the_fermi_level_per_eV_per_atom": 0.69, "mean_states_per_eV_per_atom_in_ranges_from_the_fermi_level": {"−1.5 to 0 eV": 0.32, "−0.3 to 0 eV": 0.67, "0 to 0.3 eV": 0.74, "0 to 1.5 eV": 0.62}, "shares_at_the_fermi_level_percent": {"Sr 4d": 46, "Ba 5d": 17, "Au 5d": 4, "the rest": 33}, "states_at_the_fermi_level_per_eV_per_atom_of_its_element": {"Ba 5d": 0.94, "Sr 4d": 0.85, "Au 5d": 0.05}}, "ground_state": {"method": "r²SCAN", "program": "our DFT code", "energy_above_hull_meV_per_atom": 58, "magnetic_order": "none"}, "notes_on_the_results": {"notes": ["Within 1.5 eV of the Fermi level the density of states, per eV and atom and averaged over about 0.1 eV, is highest (0.78) at +0.30 eV. It stays above half of that from −0.53 to +0.88 eV. Within 1.5 eV of the Fermi level it is lowest (0.077) at the lower end of that range."]}, "run_times": {"this_property": ["Our DFT code, r²SCAN single point with density of states, 2 runs (8 atoms, 7×7×7 k-mesh, 12×12×12 k-mesh for the density of states): 33 to 36 s each on 4 vCPUs (AMD EPYC).", "Of these, the runs added for the analysis of the shells (methods run: r²SCAN) used 2.2 vCPU-minutes.", "Of these, the runs added for the analysis of the Fermi level (methods run: r²SCAN) used 2.4 vCPU-minutes.", "A calculation may also rest on runs that weren't added for it."]}}